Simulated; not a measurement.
{"formula": "Ba5Ca", "space_group": "C2/m", "property": "electric field gradients and quadrupole couplings", "method": {"name": "r²SCAN", "program": "dft", "known_error": "In our tests on 74 crystals, none a known magnet or with a U, 83 quadrupole couplings lay typically 10% from the measured ones, but small ones can be far off, and in four salts with nearly degenerate d orbitals Fe's Mössbauer splittings were mostly 1.6 to 3 times too large."}, "caution": "Some of these results are doubtful; see the notes after them.", "values": {"sites": null}, "structure": {"cell": {"a": 15.937, "b": 5.013, "c": 10.084, "beta": 109.38}, "sites": [["Ba", "2a", 0, 0, 0], ["Ba", "4i", 0.3348, 0, 0.1828], ["Ba", "4i", 0.3434, 0, 0.6541], ["Ca", "2c", 0, 0, 0.5]], "relaxed_in": "r²SCAN", "starting_structure": "a calculated one from the Alexandria database"}, "ground_state": {"method": "r²SCAN", "program": "dft", "energy_above_hull_meV_per_atom": 0, "magnetic_order": "ferrimagnetic", "kind_of_order_is_decided_in_this_method": false}, "notes_on_the_results": {"notes": ["The run for the nuclei lost most of the crystal's weak moments, so its values aren't those of the magnetic state.", "The gradients are for atoms at rest. Vzz is the tensor's principal value of largest size, in 10²¹ V/m², and η its asymmetry. C_Q is the size of eQVzz/h, for ¹³⁷Ba, which has spin 3/2 and Q = +236 mb (Stone, IAEA, INDC(NDS)-0833, 2021). A site's number counts its element's sites in the structure's order. None is given as a value, since a gradient at Ba didn't settle.", "The gradient at Ba1 didn't settle, since its Vzz of about +1.30 changes by 2.49 on a coarser mesh of k-points.", "The gradient at Ba2 didn't settle, since its Vzz of about +2.26 changes by 2.59 on a coarser mesh of k-points.", "The gradient at Ba3 didn't settle, since its Vzz of about +3.13 changes by 1.38 on a coarser mesh of k-points.", "Vzz at other sites: Ca +0.45. Vzz at Ca is unsure, since it changes much with the k-points.", "At another element's site that isn't called unsure, a coarser mesh of k-points may change the gradient by up to a quarter, or by 0.04 × 10²¹ V/m² where it is small.", "The remaining notes are on the crystal's structure and ground state.", "The magnetic order is undecided, since a rougher run with opposed spins, which are slight within the atomic spheres, ended near or below parallel spins and wasn't followed up. DFT often gives a metal weak moments that the real one lacks, so this one's may not be real."]}, "run_times": {"this_property": ["r²SCAN single point with electric field gradients, 2 runs (6 atoms, spin-polarised): 5.3 min (1,152 k-points) and 12 min (525 k-points) on 16 vCPUs (AMD EPYC)."]}}